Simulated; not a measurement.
{"property": "core-level binding energies and their shifts (XPS)", "surface": "hydroxylated monoclinic ZrO₂(-111), with 4.5 bridging OH per nm²", "species": "Ti(NMe2)4 (tetrakis(dimethylamido)titanium), adsorbed whole. 2 of its N are each bonded to 1 Zr of the surface; its Ti is bonded to 1 O of the surface. It accepts 1 hydrogen bond. Within the slab 2 Zr–O bonds opened.", "structure_from": "r²SCAN+rVV10 in our DFT code relaxed it, after a search with a learned potential. It's a structure in which the adsorbate stays whole, but not the lowest. In that functional it lies at -1.71 eV from the clean slab and the free adsorbate.", "series": ["Core levels after adsorption of compounds of Ti on hydroxylated monoclinic ZrO₂(-111), with 4.5 bridging OH per nm², changing the ligands", "Core levels after adsorption of the compounds M(NMe2)4 on hydroxylated monoclinic ZrO₂(-111), with 4.5 bridging OH per nm², changing the central atom M", "Core levels after adsorption of Ti(NMe2)4 on hydroxylated crystalline oxides, changing the oxide", "Core levels after adsorption of Ti(NMe2)4 on monoclinic ZrO₂(-111), changing how the surface is ended"], "slab": "The slab was cut from the bulk crystal, with 3 trilayers, of which the lowest is held. Water was split on it, at places that were sought with the learned potential PET-MAD and ranked in r²SCAN+rVV10. Its back has the same ending, which is held too. Here its cell has 36 H, 78 O, 36 Zr, Ti, 8 C and 4 N in all, on 1.33 nm², which makes 0.75 of the added species per nm². Every OH bridges two Zr, whereas half of those on the like face of HfO₂ are terminal, so the two differ in their sites as well as their cation.", "definition": "A binding energy is the energy that takes one electron out of that atom's core shell, with the other electrons relaxed and the nuclei held, as in the main line of an X-ray photoelectron spectrum (XPS). It counts from the clean face's vacuum level, with the substrate's own lines held where they are on the clean face, as spectra are aligned in practice. A measured spectrum counts from the sample's Fermi level, and so lies several eV lower, so it's the distances between the lines here, the substrate's included, that compare with one. A shift is this line less the other, so that a positive one is a higher binding energy. Its initial-state part is the change in the depth of the shell's Kohn–Sham level without a hole, and its final-state part is the rest, which is negative where the hole is better screened. Satellites, multiplets and vibrations are left out.", "method": "Plane-wave PAW DFT in VASP 6.6.1, in r²SCAN, HSE06 and PBEsol, all on that one structure, with a cutoff of 450 eV, real-space projectors, Gaussian smearing of 0.05 eV, the Γ point, and the Coulomb kernel cut off across the vacuum. The PAW files are H, O, Zr_sv, Ti_sv, C and N_GW. Each energy is the difference of two self-consistent total energies, with and without the hole (ΔSCF). The hole is spherical and has no spin, and the rest of the core is frozen. The runs have no spin. The electron leaves the slab. Our own classical correction turns the thin slab, with a hole in every cell, into a thick solid with one hole. It treats the hole as a charge in a layered dielectric (after Komsa and Pasquarello, Phys. Rev. Lett. 110, 095505, 2013), whose permittivity is the slab's own answer to a field in r²SCAN. With a hole the bands' fillings are held, with few or no empty bands, so VASP's warnings of too few bands and of their order are expected. The energy is minimised until a step gains under 3 meV, or for at most 16 steps (twice, if those still gain over 30), in PBEsol from the ground state's orbitals, and then in each other functional from the last one's. That aims at the state which grows out of the ground state, though where the hole pulls an empty level down, electrons can drift into it. Charges are Bader's, from critic2, and count the hole's own. They're only a rough guide to a shift, since a hole makes its atom's basin swell, and the border between two atoms of one element moves easily. So a species' gain of Bader electrons overstates what the hole draws from the slab, most of all where its atom is bonded to the surface. A bond here is a distance within about 0.4 Å of the sum of two covalent radii.", "scale": "The calculation gives only differences, so each functional is made to match one measured line of each element, which no shift depends on: Ti 2p3/2 at 453.8 eV from the Fermi level in titanium (as given by the X-Ray Data Booklet), with HSE06 made to match r²SCAN on TiCl4 gas instead; N 1s at 405.52 eV in NH3 gas (as given by Jana and Herbert, 2023); C 1s at 290.84 eV in CH4 gas (as given by Wang and Chong, 2025); Zr 3d5/2 at 178.8 eV from the Fermi level in zirconium (as given by the X-Ray Data Booklet), with HSE06 made to match r²SCAN on ZrCl4 gas instead; O 1s at 539.9 eV in H2O gas (as given by Ozaki et al., 2016). ", "known_errors": "Our lab check was on OH, water and small molecules on oxides, half of them on TiO₂. r²SCAN missed 14 measured shifts between two lines of one element in one sample by 0.30 eV on average, or 11% of their mean size (HSE06 by 0.31 eV and PBEsol by 0.29 eV), and by 1.1 at most, and had the right sign in 14 of the 14 of 0.2 eV or more. It missed 4 distances between lines of unlike elements by 0.34 eV on average, or 0.16% (HSE06 by 0.26 eV and PBEsol by 0.53 eV), and by 0.5 at most. That met our own marks. It had no case like this one, with such a species on this sort of substrate, so these values' errors may be larger. A transition metal's own line in a compound is less sure: r²SCAN missed 6 measured shifts of Ti, Cr, Fe and Co between gases by 0.45 eV on average, or 18% (HSE06 by 0.30 eV). The scale of Ti and Zr is set in a metallic crystal, and carries over to other materials less well. On such scales r²SCAN's binding energies of gases were off from measurements by -0.1 to +0.1 eV for Sn, -1.2 to -0.3 eV for Ti, -1.1 to -0.3 eV for Cr, +0.3 to +0.4 eV for Fe and +0.2 to +0.9 eV for Co (at most 0.3%), and no other element was tested. A distance between such a line and another element's has that error too, and shifts between like compounds should be surer. On the molecules by which we chose the PAW files, r²SCAN's shifts differed on average from those of all-electron PySCF, whose whole core relaxes, by 0.09 eV for Ti (3%; 3 molecules; 0.10 eV in the final-state part alone), 0.04 eV for N (1%; 8 molecules; 0.02 eV in the final-state part alone), 0.05 eV for C (1%; 10 molecules; 0.03 eV in the final-state part alone), 0.05 eV for Zr (2%; 4 molecules; 0.05 eV in the final-state part alone) and 0.03 eV for O (2%; 8 molecules; 0.05 eV in the final-state part alone). In tests on a few insulators and semiconductors, a line moved by 0.03 eV on average and 0.16 at most with the holes twice as far apart, at the same coverage (21 holes, in PBEsol); by 0.03 eV on average and 0.10 at most with a thicker slab (9 holes, in PBEsol); by 0.01 eV on average and 0.08 at most with a finer k-mesh (15 holes, in PBEsol); by 0.03 eV on average and 0.13 at most with a cutoff of 600 eV and exact projectors (9 holes, in r²SCAN). Between our thin slabs of one compound, the distance of the substrate's own lines from each other varies by up to about 0.4 eV (0.7 in SrTiO₃). No shift of a surface species from a free molecule was checked against measurements, and such a one also has the error of the face's vacuum level. The lines are for this coverage, and include the field of the species in the other cells. In three PBEsol tests outside metals, a quarter of the coverage moved a line by 0.14 to 0.37 eV, or 14 to 27% of the species' change to the vacuum level. A line also depends on its structure: bonds 0.02 Å shorter moved one molecule's Hf 4f by 0.22 eV.", "substrate": {"about": "Its own lines are of a hole on one atom near the clean slab's middle, which is only 5 Å under its outermost atoms, moved by their initial-state shifts to the mean of that element's atoms there.", "binding_energy_eV": {"Zr 3d5/2": {"r²SCAN": 186.1, "HSE06": 186.12, "PBEsol": 185.78}, "O 1s": {"r²SCAN": 534.66, "HSE06": 534.63, "PBEsol": 534.83}}, "standard_deviation_of_those_atoms'_levels_in_r²SCAN_eV": {"Zr": 0.05, "O": 0.22}, "electronic_permittivity_in_the_slab's_middle_in_r²SCAN": 4.9, "change_of_the_vacuum_level_from_the_clean_face's_in_r²SCAN_eV": -0.44}, "lines": [{"line": "Ti 2p3/2", "atom": "Ti1", "which_is": "Ti in Ti(NMe2)4, bonded to 4 N, and to O of the surface", "atoms_like_it_with_itself": 1, "bond_lengths_ang": {"N": [1.94, 1.94, 2.0, 2.05], "surface O": [2.42]}, "height_over_the_clean_face's_outermost_heavy_atom_ang": 1.5, "binding_energy_eV": {"r²SCAN": 460.9, "HSE06": 460.91, "PBEsol": 460.61}, "shifts": [{"from": "free Ti(NMe2)4's Ti bonded to 4 N", "eV": {"r²SCAN": 0.32, "HSE06": 0.35, "PBEsol": 0.3}, "initial-state_part_in_r²SCAN_eV": 1.53, "final-state_part_in_r²SCAN_eV": -1.21}], "in_r²SCAN": {"bader_charge_without_and_with_the_hole_e": [2.06, 1.77], "species'_gain_of_bader_electrons_with_the_hole": 0.23, "correction_for_the_hole's_images_already_included_eV": 2.8}}, {"line": "N 1s", "atom": "N2", "which_is": "N in Ti(NMe2)4, bonded to 2 C and Ti, and to Zr of the surface", "atoms_like_it_with_itself": 1, "bond_lengths_ang": {"C": [1.47, 1.47], "Ti": [2.05], "surface Zr": [2.38]}, "height_over_the_clean_face's_outermost_heavy_atom_ang": 0.9, "binding_energy_eV": {"r²SCAN": 402.54, "HSE06": 402.63, "PBEsol": 402.7}, "shifts": [{"from": "free Ti(NMe2)4's N bonded to 2 C and Ti", "eV": {"r²SCAN": -0.3, "HSE06": -0.27, "PBEsol": -0.3}, "initial-state_part_in_r²SCAN_eV": 0.79, "final-state_part_in_r²SCAN_eV": -1.09}], "in_r²SCAN": {"bader_charge_without_and_with_the_hole_e": [-1.29, -1.22], "species'_gain_of_bader_electrons_with_the_hole": 0.18, "correction_for_the_hole's_images_already_included_eV": 2.7}}, {"line": "N 1s", "atom": "N3", "which_is": "N in Ti(NMe2)4, bonded to 2 C and Ti, and to Zr of the surface", "atoms_like_it_with_itself": 1, "bond_lengths_ang": {"C": [1.47, 1.47], "Ti": [2.0], "surface Zr": [2.44]}, "height_over_the_clean_face's_outermost_heavy_atom_ang": 1.1, "binding_energy_eV": {"r²SCAN": 402.88, "HSE06": 402.97, "PBEsol": 403.05}, "shifts": [{"from": "free Ti(NMe2)4's N bonded to 2 C and Ti", "eV": {"r²SCAN": 0.05, "HSE06": 0.07, "PBEsol": 0.05}, "initial-state_part_in_r²SCAN_eV": 1.22, "final-state_part_in_r²SCAN_eV": -1.17}], "in_r²SCAN": {"bader_charge_without_and_with_the_hole_e": [-1.26, -1.2], "species'_gain_of_bader_electrons_with_the_hole": 0.19, "correction_for_the_hole's_images_already_included_eV": 2.71}}, {"line": "C 1s", "atom": "C4", "which_is": "C in Ti(NMe2)4, bonded to 3 H and N", "atoms_like_it_with_itself": 8, "bond_lengths_ang": {"H": [1.09, 1.1, 1.1], "N": [1.44]}, "height_over_the_clean_face's_outermost_heavy_atom_ang": 1.6, "binding_energy_eV": {"r²SCAN": 289.99, "HSE06": 290.0, "PBEsol": 289.96}, "shifts": [{"from": "free Ti(NMe2)4's C bonded to 3 H and N (the mean of 8 such atoms, at 290.83 eV in r²SCAN, which lie from 290.77 to 290.88)", "eV": {"r²SCAN": -0.84, "HSE06": -0.85, "PBEsol": -0.84}, "initial-state_part_in_r²SCAN_eV": 0.43, "final-state_part_in_r²SCAN_eV": -1.27}], "in_r²SCAN": {"bader_charge_without_and_with_the_hole_e": [0.39, -0.73], "species'_gain_of_bader_electrons_with_the_hole": 0.13, "range_of_the_like_atoms'_initial-state_shifts_from_this_one_eV": [-0.3, 0.14], "correction_for_the_hole's_images_already_included_eV": 2.73}}, {"line": "N 1s", "atom": "N5", "which_is": "N in Ti(NMe2)4, bonded to 2 C and Ti", "atoms_like_it_with_itself": 2, "bond_lengths_ang": {"C": [1.45, 1.45], "Ti": [1.94]}, "height_over_the_clean_face's_outermost_heavy_atom_ang": 3.4, "binding_energy_eV": {"r²SCAN": 402.47, "HSE06": 402.52, "PBEsol": 402.66}, "shifts": [{"from": "free Ti(NMe2)4's N bonded to 2 C and Ti", "eV": {"r²SCAN": -0.37, "HSE06": -0.38, "PBEsol": -0.33}, "initial-state_part_in_r²SCAN_eV": 0.71, "final-state_part_in_r²SCAN_eV": -1.08}], "in_r²SCAN": {"bader_charge_without_and_with_the_hole_e": [-1.23, -1.18], "species'_gain_of_bader_electrons_with_the_hole": 0.18, "range_of_the_like_atoms'_initial-state_shifts_from_this_one_eV": [0.0, 0.21], "correction_for_the_hole's_images_already_included_eV": 2.91}}, {"line": "Zr 3d5/2", "atom": "Zr6", "which_is": "surface Zr bonded to 6 O, and to N of the species", "atoms_like_it_with_itself": 2, "bond_lengths_ang": {"O": [2.02, 2.09, 2.1, 2.11, 2.36, 2.36], "species N": [2.38]}, "height_over_the_clean_face's_outermost_heavy_atom_ang": -1.4, "binding_energy_eV": {"r²SCAN": 185.82, "HSE06": 185.84, "PBEsol": 185.51}, "shifts": [{"from": "the substrate's own line", "eV": {"r²SCAN": -0.28, "HSE06": -0.28, "PBEsol": -0.28}, "initial-state_part_in_r²SCAN_eV": -0.27, "final-state_part_in_r²SCAN_eV": -0.01}], "in_r²SCAN": {"bader_charge_without_and_with_the_hole_e": [2.64, 2.68], "range_of_the_like_atoms'_initial-state_shifts_from_this_one_eV": [0.0, 0.34], "correction_for_the_hole's_images_already_included_eV": 2.46}}, {"line": "O 1s", "atom": "O7", "which_is": "surface O bonded to 3 Zr, and to Ti of the species", "atoms_like_it_with_itself": 1, "bond_lengths_ang": {"Zr": [2.14, 2.29, 2.36], "species Ti": [2.42]}, "height_over_the_clean_face's_outermost_heavy_atom_ang": -0.9, "binding_energy_eV": {"r²SCAN": 534.17, "HSE06": 534.18, "PBEsol": 534.33}, "shifts": [{"from": "the substrate's own line", "eV": {"r²SCAN": -0.49, "HSE06": -0.46, "PBEsol": -0.5}, "initial-state_part_in_r²SCAN_eV": -0.27, "final-state_part_in_r²SCAN_eV": -0.22}], "in_r²SCAN": {"bader_charge_without_and_with_the_hole_e": [-1.36, -0.84], "correction_for_the_hole's_images_already_included_eV": 2.5}}, {"line": "Zr 3d5/2", "atom": "Zr8", "which_is": "surface Zr bonded to 6 O", "atoms_like_it_with_itself": 1, "bond_lengths_ang": {"O": [2.06, 2.11, 2.12, 2.14, 2.14, 2.17]}, "height_over_the_clean_face's_outermost_heavy_atom_ang": -1.8, "binding_energy_eV": {"r²SCAN": 186.23, "HSE06": 186.29, "PBEsol": 185.91}, "shifts": [{"from": "the substrate's own line", "eV": {"r²SCAN": 0.13, "HSE06": 0.17, "PBEsol": 0.13}, "initial-state_part_in_r²SCAN_eV": 0.13, "final-state_part_in_r²SCAN_eV": 0.0}], "in_r²SCAN": {"bader_charge_without_and_with_the_hole_e": [2.61, 2.64], "correction_for_the_hole's_images_already_included_eV": 2.42}}, {"line": "O 1s", "atom": "O9", "which_is": "surface O bonded to H and Zr", "atoms_like_it_with_itself": 1, "bond_lengths_ang": {"H": [0.96], "Zr": [2.03]}, "height_over_the_clean_face's_outermost_heavy_atom_ang": 0.8, "binding_energy_eV": {"r²SCAN": 535.05, "HSE06": 534.99, "PBEsol": 535.14}, "shifts": [{"from": "the substrate's own line", "eV": {"r²SCAN": 0.39, "HSE06": 0.36, "PBEsol": 0.31}, "initial-state_part_in_r²SCAN_eV": -0.64, "final-state_part_in_r²SCAN_eV": 1.03}], "in_r²SCAN": {"bader_charge_without_and_with_the_hole_e": [-1.27, -0.84], "correction_for_the_hole's_images_already_included_eV": 2.56}}, {"line": "O 1s", "atom": "O10", "which_is": "surface O bonded to H and Zr", "atoms_like_it_with_itself": 1, "bond_lengths_ang": {"H": [0.96], "Zr": [2.07]}, "hydrogen_bonds": ["accepted from O, 1.91 Å from the H"], "height_over_the_clean_face's_outermost_heavy_atom_ang": 0.3, "binding_energy_eV": {"r²SCAN": 535.37, "HSE06": 535.32, "PBEsol": 535.46}, "shifts": [{"from": "the substrate's own line", "eV": {"r²SCAN": 0.71, "HSE06": 0.68, "PBEsol": 0.63}, "initial-state_part_in_r²SCAN_eV": -0.29, "final-state_part_in_r²SCAN_eV": 1.0}], "in_r²SCAN": {"bader_charge_without_and_with_the_hole_e": [-1.25, null], "correction_for_the_hole's_images_already_included_eV": 2.53}}], "agreement_of_the_functionals": {"shifts_whose_sign_they_agree_on": 9, "shifts_whose_sign_they_disagree_on": 0, "other_shifts_within_0.1_eV_of_zero_in_one_or_more": 1, "their_mean_span": "0.04 eV, or 10% of the shifts' mean size"}, "clean_face's_top_atoms'_binding_energies_in_r²SCAN_eV": ["O bonded to H and 2 Zr, 0.0 Å deep: 535.68", "O bonded to H and 2 Zr, 0.3 Å deep: 536.22", "Zr bonded to 7 O, 1.2 Å deep: 186.55", "O bonded to 3 Zr, 1.2 Å deep: 534.07", "Zr bonded to 6 O, 1.7 Å deep: 185.88", "O bonded to 4 Zr, 2.6 Å deep: 534.58", "Zr bonded to 7 O, 2.0 Å deep: 186.24", "O bonded to 3 Zr, 1.8 Å deep: 534.34", "O bonded to 3 Zr, 2.8 Å deep: 534.17"], "structure": {"about": "In Å, with z along the outward normal. The atoms with lines are numbered, and the rest of the species and the slab's nearest atoms follow.", "cell_ang": [[11.97, 0.0, 0.0], [-4.981, 11.115, 0.0], [0.0, 0.0, 26.0]], "atoms": ["Ti1 0.00 0.00 0.00", "N2 -0.45 1.92 -0.54", "N3 -1.33 -1.46 -0.35", "C4 3.04 -0.26 0.11", "N5 -0.31 0.29 1.90", "Zr6 -0.68 1.92 -2.91", "O7 0.64 0.05 -2.33", "Zr8 2.46 0.64 -3.30", "O9 4.85 2.09 -0.71", "O10 -4.10 -3.61 -1.13", "C -2.69 -0.94 -0.11", "C -1.23 -2.77 0.31", "H -3.41 -1.36 -0.82", "H -3.03 -1.23 0.88", "H -2.73 0.14 -0.21", "H -1.28 -2.65 1.40", "H -0.31 -3.27 0.03", "H -2.08 -3.39 -0.01", "N 1.73 -0.82 0.31", "C 1.83 -1.94 1.25", "H 3.05 0.59 -0.58", "H 3.48 0.11 1.05", "H 3.74 -1.01 -0.30", "H 0.85 -2.23 1.62", "H 2.46 -1.67 2.11", "H 2.30 -2.81 0.76", "C -1.65 2.57 0.00", "C 0.73 2.59 0.01", "H -2.56 2.16 -0.46", "H -1.63 3.64 -0.23", "H -1.72 2.46 1.09", "H 1.65 2.02 -0.21", "H 0.89 3.58 -0.44", "H 0.65 2.70 1.10", "C 0.76 0.53 2.84", "C -1.57 0.40 2.61", "H 1.73 0.54 2.35", "H 0.63 1.50 3.34", "H 0.78 -0.23 3.63", "H -2.43 0.42 1.94", "H -1.71 -0.43 3.31", "H -1.60 1.33 3.20", "H -4.93 -3.37 -0.71", "H 4.64 2.95 -0.33", "H -4.94 -5.30 -1.42", "H 1.33 -1.98 -1.22", "O -1.11 3.89 -2.72", "Zr 5.42 2.27 -2.65", "O 4.36 0.21 -2.61", "Zr -3.95 -3.10 -3.14", "O -1.90 0.28 -2.47", "O -0.66 1.52 -4.97", "O 2.81 -1.36 -3.89", "O 1.36 2.45 -3.00", "O 2.02 0.62 -5.37", "O -5.52 -6.01 -1.79", "O 3.67 2.29 -4.01", "Zr -0.90 -1.60 -2.75", "O 0.88 -2.61 -1.82", "O -2.84 2.36 -3.75", "O -2.33 5.54 -1.51", "H 6.96 0.86 -0.97", "O -1.82 -3.47 -2.56", "O -5.03 -1.24 -2.91", "O -5.96 -3.64 -3.10", "O 7.24 1.29 -1.79"]}, "run_times": ["the ground state of a slab in VASP, in PBEsol and then r²SCAN and then HSE06, with its answer to a field (163 atoms): 3,657 s on 16 vCPUs (Intel Xeon).", "a core hole of a slab in VASP, in PBEsol and then r²SCAN and then HSE06, 10 runs (163 atoms): 2,053 to 3,576 s each on 16 vCPUs (AMD EPYC, Intel Xeon)."]}